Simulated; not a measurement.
{"formula": "La8NiCu2", "space_group": "C2/m", "property": "relaxed structure and formation energy", "method": {"name": "r²SCAN", "program": "dft", "known_error": "On alloys and other crystals with few anions or none in our tests, it missed measured formation enthalpies by 0.05 eV per atom and volumes by 1.5% on average. Its competing phases and elements may have used any of our builds. Put on one zero, their energies agreed within 0.13 meV per atom in nine of ten, but about one magnetic run in fifty ended in another state."}, "notes": ["A learned potential took the relaxation's first steps, and DFT finished it. No distortion of lower symmetry was looked for, except any that an order of spins or orbitals brings, so the crystal may be unstable against one.", "The hull is built from a list of measured and predicted phases of these elements, in the same method. Most of those were relaxed by a learned potential and then loosely by DFT, which in a few left the potential's cell as it was.", "In our tests the cohesive energies of 22 transition metals missed by 0.4 eV per atom on average, and a compound carries its elements' errors in proportion.", "The states at the Fermi level are averaged over about 0.1 eV.", "A label such as La1 counts that element's sites, in the structure's order.", "The formation energy is relative to double hcp La, ferromagnetic fcc Ni and fcc Cu.", "Our list of phases has no other structure of this formula, so none was compared."], "structure": {"cell": {"a": 18.563, "b": 5.111, "c": 6.921, "beta": 102.04}, "sites": [["La", "4i", 0.0861, 0, 0.4436], ["La", "4i", 0.1646, 0, -0.0299], ["La", "4i", 0.3007, 0, 0.6555], ["La", "4i", 0.4692, 0, 0.1986], ["Ni", "2a", 0, 0, 0], ["Cu", "4i", 0.3125, 0, 0.2522]], "relaxed_in": "r²SCAN", "before_relaxation": {"source": "a calculated one from the Alexandria database", "space_group": "C2/m", "cell": {"a": 18.687, "b": 5.201, "c": 6.949, "beta": 108.12}, "sites": [["La", "4i", 0.0884, 0, 0.4584], ["La", "4i", 0.1694, 0, 0.0001], ["La", "4i", 0.3001, 0, 0.6566], ["La", "4i", 0.4756, 0, 0.2015], ["Ni", "2a", 0, 0, 0], ["Cu", "4i", 0.3266, 0, 0.2618]]}}, "values": {"formation_energy_eV_per_atom": -0.09, "energy_above_hull_meV_per_atom": 34, "cohesive_energy_eV_per_atom": 4.08, "band_gap_eV": 0.0, "states_at_fermi_level_per_eV_per_atom": 0.87, "unenhanced_sommerfeld_coefficient_mJ_per_K2_per_mol_of_atoms": 2.04, "density_g_per_cm3": 6.71, "volume_Å3_per_atom": 29.19, "magnetic_order": "none", "dimensions_of_bonding": 3, "is_polar": false, "nearest_neighbours_Å": {"La–Cu": 2.84, "La–Ni": 3.01}, "neighbours": {"La1": "1 Ni at 3.15 Å, 10 La at 3.44 to 3.95 Å and 2 Cu at 3.58 Å", "La2": "3 Cu (1 at 3.02 and 2 at 3.06 Å), 1 Ni at 3.11 Å and 9 La at 3.59 to 4.03 Å", "La3": "3 Cu (1 at 2.84 and 2 at 3.45 Å) and 8 La at 3.47 to 3.95 Å", "La4": "1 Cu at 3.01 Å, 2 Ni at 3.01 Å and 7 La at 3.19 to 3.84 Å", "Ni": "8 La (4 at 3.01, 2 at 3.11 and 2 at 3.15 Å) [cube]", "Cu": "9 La (5 at 2.84 to 3.06 and 4 at 3.45 to 3.58 Å)"}, "lowest_mixture_of_other_formulas": [{"formula": "La2Cu", "space_group": "Pnma", "share_of_atoms": 0.545, "formation_energy_eV_per_atom": -0.115, "structure_is_by_analogy": true}, {"formula": "La3Ni", "space_group": "Pnma", "share_of_atoms": 0.364, "formation_energy_eV_per_atom": -0.167, "structure_is_from": "the Materials Project"}, {"formula": "La", "share_of_atoms": 0.091}], "energy_above_that_mixture_meV_per_atom": 34}, "notes_on_the_results": {"notes": ["No lower state came from starting with parallel spins."]}, "run_times": {"relaxation_and_ground_state": ["The learned potential PET-OMat, first guess at the structure, which DFT may not use (11 atoms): 8 s on 4 vCPUs (Intel Xeon).", "r²SCAN single point, 2 runs (11 atoms): 16 s (135 k-points, light settings) and 25 s (36 k-points, spin-polarised) on 4 vCPUs (AMD EPYC).", "r²SCAN single point, 3 runs (11 atoms): from 16 s (280 k-points) to 19 s (135 k-points, spin-polarised, light settings) on 16 vCPUs, summing to 54 s.", "r²SCAN relaxation (11 atoms, 144 k-points, 11 steps): 43 s on 16 vCPUs (AMD EPYC).", "r²SCAN single point with band energies (11 atoms, 162 k-points, bands at 225 k-points): 25 s on 16 vCPUs (AMD EPYC).", "Together these used 36 vCPU-minutes."]}}